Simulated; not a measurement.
{"formula": "Cs2ZnGe3Se8", "space_group": "P2_12_12_1", "property": "relaxed structure and ground state", "method": {"name": "HSEsol", "program": "dft", "in_general": "The crystal is relaxed with density functional theory in a plane-wave PAW code, using HSEsol, a hybrid of PBEsol with a quarter of exact exchange at short range, with spin. DFT starts from a learned potential's guess (PET-MAD or PET-OMat) where that lies near the starting structure, and from the starting structure too where the guess goes far. A few collinear magnetic orders are tried wherever a moment survives, and the relaxation keeps the starting symmetry unless such an order lowers it. All this is at 0 K, for perfectly ordered crystals, without zero-point energy, spin–orbit coupling, a Hubbard U or long-range dispersion forces. Here r²SCAN relaxes each crystal first and searches its magnetic orders. HSEsol then relaxes it again on a coarser k-mesh, and its energy is corrected to the usual mesh by the change that r²SCAN shows between the two. In HSE06, where we tested it, that leaves an error of about 2 meV per atom in an insulator, and up to 20 in a metal. Where both functionals give a crystal no moments and a gap of over 0.15 eV, and r²SCAN shows that the coarser mesh displaces its structure, that is corrected in the same way."}, "values": {"volume_Å3_per_atom": 30.58, "density_g_per_cm3": 4.58, "formation_energy_eV_per_atom": -0.746, "magnetic_order": "none"}, "structure": {"cell": {"a": 7.563, "b": 12.903, "c": 17.547}, "sites": [["Cs", "4a", 0.2464, 0.1968, 0.3501], ["Cs", "4a", 0.2479, 0.1271, 0.9452], ["Zn", "4a", 0.0138, 0.9967, 0.6507], ["Ge", "4a", 0.0119, 0.5212, 0.3484], ["Ge", "4a", 0.2336, 0.5509, 0.6809], ["Ge", "4a", 0.2357, 0.5544, 0.0187], ["Se", "4a", 0.0013, 0.904, 0.0452], ["Se", "4a", 0.0021, 0.906, 0.2586], ["Se", "4a", 0.0182, 0.1116, 0.7621], ["Se", "4a", 0.0215, 0.1095, 0.5374], ["Se", "4a", 0.235, 0.3738, 0.6428], ["Se", "4a", 0.2367, 0.126, 0.1507], ["Se", "4a", 0.2371, 0.3773, 0.8461], ["Se", "4a", 0.2397, 0.377, 0.0558]], "relaxed_in": "HSEsol", "starting_structure": "a measured one from the Crystallography Open Database", "before_relaxation": {"space_group": "P2_12_12_1", "cell": {"a": 7.576, "b": 12.619, "c": 17.654}, "sites": [["Cs", "4a", 0.2452, 0.1851, 0.3484], ["Cs", "4a", 0.2486, 0.1255, 0.9464], ["Zn", "4a", 0.0125, 0.9973, 0.6516], ["Ge", "4a", 0.0114, 0.5195, 0.3476], ["Ge", "4a", 0.2362, 0.549, 0.679], ["Ge", "4a", 0.2377, 0.5607, 0.0168], ["Se", "4a", 0.003, 0.8973, 0.0482], ["Se", "4a", 0.0045, 0.9037, 0.2612], ["Se", "4a", 0.0162, 0.1115, 0.7648], ["Se", "4a", 0.0212, 0.1159, 0.5392], ["Se", "4a", 0.2362, 0.367, 0.6411], ["Se", "4a", 0.2372, 0.1281, 0.1502], ["Se", "4a", 0.2383, 0.3751, 0.8447], ["Se", "4a", 0.241, 0.379, 0.0536]]}}, "measured": ["Measured at an unlisted temperature: a = 7.576 Å, b = 12.619 Å and c = 17.654 Å (Morris et al., Chemistry of Materials, 2013; COD 4001807). The relaxed volume is 1.5% larger. In the measured cell, the relaxed fractional coordinates put every atom within 0.16 Å of its measured place. One Cs atom's nearest Cs in the measured crystal lies at 4.28 Å, and in the relaxed one those two lie 4.50 Å apart. Either the calculation or the measurement may be at fault, since published coordinates are often much less sure than the cell."], "notes_on_the_results": {"notes": ["Relaxed Cs₂ZnGe₃Se₈: space group P2_12_12_1, 56 atoms in the primitive cell, 30.58 Å³ per atom, 4.58 g/cm³", "Neighbours: Cs1 has 10 Se at 3.62 to 4.48 Å, 2 Ge at 4.37 and 4.41 Å, 1 Zn at 4.44 Å and 1 Cs at 4.50 Å [1 more Se at 4.62 Å]. Cs2 has 9 Se at 3.61 to 3.87 Å. Zn has 4 Se at 2.44 to 2.47 Å [ZnSe₄ tetrahedron, angles 101 to 114°]. Ge1, Ge2 and Ge3 have 4 Se at 2.29 to 2.40 Å [GeSe₄ tetrahedron, angles 97 to 117°]. Se1 and Se8 have 2 Ge at 2.36 to 2.40 Å (83 to 101° apart) and 3 Cs at 3.72 to 4.13 Å. Se2 has 2 Ge at 2.36 and 2.40 Å (100° apart) and 3 Cs (1 at 3.80, 1 at 3.81 and 1 at 4.48 Å). Se3 and Se6 have 1 Ge at 2.29 to 2.32 Å, 1 Zn at 2.45 to 2.46 Å (Ge–Se–Zn 97 to 104°) and 2 Cs at 3.61 to 3.77 Å. Se4 has 1 Ge at 2.29 Å, 1 Zn at 2.47 Å (Ge–Se–Zn 98°) and 3 Cs (1 at 3.81 and 2 at 3.87 Å). Se5 has 2 Ge at 2.38 Å (83° apart) and 2 Cs at 3.81 and 3.97 Å. Se7 has 1 Ge at 2.31 Å, 1 Zn at 2.44 Å (Ge–Se–Zn 106°) and 1 Cs at 3.67 Å. The shortest Ge–Ge distance is 3.16 Å and Zn–Ge 3.57 Å.", "Formation energy: −0.746 eV per atom, from bcc Cs (space group Im-3m), hcp Zn (space group P6_3/mmc), Ge (space group Fd-3m) and trigonal Se (space group P3_121).", "Magnetism: no moments.", "r²SCAN had relaxed the crystal to 31.84 Å³ per atom.", "Band gap (HSEsol): no result, since the search for the band edges couldn't be completed."]}, "run_times": {"this_calculation": ["The learned potential PET-MAD, first guess at the structure, which DFT may not use (56 atoms): 11 s on 4 vCPUs (Intel Xeon).", "r²SCAN single point, 4 runs (56 atoms): from 46 s (6 k-points, spin-polarised) to 83 s (45 k-points) on 16 vCPUs (AMD EPYC), summing to 4.4 min.", "r²SCAN single point, 2 runs (56 atoms, 2 k-points): 21 to 24 s each on 4 vCPUs (AMD EPYC).", "r²SCAN relaxation, 3 runs (56 atoms): from 26 s (2 k-points, 7 steps) to 2.8 min (45 k-points, 6 steps) on 16 vCPUs (AMD EPYC), summing to 5.0 min.", "HSEsol relaxation (56 atoms, 2 k-points, 5 steps): 83 min on 32 vCPUs (Intel Xeon).", "HSEsol single point (56 atoms, 2 k-points): 11 min on 32 vCPUs (AMD EPYC).", "r²SCAN single point with band energies, 2 runs (56 atoms, 8 k-points): 35 s (bands at 4 k-points) and 80 s (bands at 27 k-points) on 16 vCPUs (AMD EPYC).", "HSEsol single point with band energies, unfinished (56 atoms, 4 k-points, bands at 2 k-points): 10 h on 32 vCPUs (AMD EPYC).", "Together these used 373 vCPU-hours."]}}